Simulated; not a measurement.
{"formula": "C30H24Cl6N4O8Zn2", "space_group": "P-1", "property": "relaxed structure and formation energy", "method": {"name": "r²SCAN+rVV10", "program": "dft", "known_error": "On molecular and organic crystals with hydrogen in our tests, none with a Hubbard U, it put 14 formation energies 0.1 eV per atom below their measured enthalpies, and made volumes 5% too small, on average. Its competing phases and elements may have used any of our builds. Put on one zero, their energies agreed within 0.13 meV per atom in nine of ten, but about one magnetic run in fifty ended in another state."}, "notes": ["The hull is built from a list of measured and predicted phases of these elements, in the same method. Most of those were relaxed by a learned potential and then loosely by DFT, which in a few left the potential's cell as it was.", "The formation energy leaves out zero-point energy, which matters with so much hydrogen.", "An organic compound can lie far above the hull and still keep, since its bonds change only over high barriers.", "The groups are judged by their atoms' distances, and leave out bonds to metals.", "A label such as N1 counts that element's sites, in the structure's order.", "The formation energy is relative to N₂ molecules, H₂ molecules, hcp Zn, graphite, O₂ molecules and Cl₂ molecules.", "Our list of phases has no other structure of this formula, so none was compared.", "The gap in r²SCAN+rVV10 is typically 20 to 30% too narrow, by our tests."], "structure": {"cell": {"a": 8.113, "b": 10.37, "c": 10.934, "alpha": 70.48, "beta": 78.1, "gamma": 72.79}, "sites": [["N", "2i", 0.1811, 0.3904, 0.0478], ["N", "2i", 0.2666, 0.7424, 0.5568], ["H", "2i", 0.0336, 0.2468, 0.0768], ["H", "2i", 0.0761, 0.9015, 0.4605], ["H", "2i", 0.1777, 0.4787, 0.1903], ["H", "2i", 0.0784, 0.3457, 0.9105], ["H", "2i", 0.2446, 0.2078, -0.0114], ["H", "2i", 0.2254, 0.089, 0.4195], ["H", "2i", 0.2259, 0.5429, 0.8704], ["H", "2i", 0.3218, 0.5424, 0.0029], ["H", "2i", 0.3522, 0.2331, 0.3938], ["H", "2i", 0.412, 0.4084, 0.9225], ["H", "2i", 0.3624, 0.9754, 0.1425], ["H", "2i", 0.4747, 0.595, 0.6422], ["Zn", "2i", 0.1183, 0.5978, 0.5945], ["C", "2i", 0.0663, 0.3231, 0.6227], ["C", "2i", 0.1298, 0.4018, 0.1677], ["C", "2i", 0.1306, 0.2915, 0.0038], ["C", "2i", 0.2165, 0.2381, 0.6978], ["C", "2i", 0.2014, 0.8778, 0.4938], ["C", "2i", 0.2402, 0.0942, 0.7621], ["C", "2i", 0.288, 0.9817, 0.4696], ["C", "2i", 0.2919, 0.4759, 0.9557], ["C", "2i", 0.3421, 0.3112, 0.6942], ["C", "2i", 0.3908, 0.0171, 0.8207], ["C", "2i", 0.4244, 0.7063, 0.5956], ["C", "2i", 0.4516, 0.9463, 0.5114], ["C", "2i", 0.4953, 0.227, 0.7519], ["C", "2i", 0.4803, 0.196, 0.4254], ["C", "2i", 0.5192, 0.0842, 0.8139], ["O", "2i", 0.0317, 0.3336, 0.2503], ["O", "2i", 0.0193, 0.5614, 0.3573], ["O", "2i", 0.0391, 0.2767, 0.5376], ["O", "2i", 0.3247, 0.4448, 0.64], ["Cl", "2i", 0.0788, 0.0104, 0.7757], ["Cl", "2i", 0.3433, 0.6906, 0.258], ["Cl", "2i", 0.4233, 0.8382, 0.9005]], "relaxed_in": "r²SCAN+rVV10", "before_relaxation": {"source": "a measured one from the Crystallography Open Database", "space_group": "P-1", "cell": {"a": 8.339, "b": 10.52, "c": 11.083, "alpha": 71.22, "beta": 79.81, "gamma": 75.31}, "sites": [["N", "2i", 0.1792, 0.3801, 0.0635], ["N", "2i", 0.2678, 0.7437, 0.5558], ["H", "2i", 0.0236, 0.267, 0.0599], ["H", "2i", 0.0963, 0.9, 0.4812], ["H", "2i", 0.1461, 0.4732, 0.1924], ["H", "2i", 0.1478, 0.2959, 0.9352], ["H", "2i", 0.21, 0.1875, 0.0615], ["H", "2i", 0.2381, 0.0689, 0.4444], ["H", "2i", 0.2619, 0.4926, 0.8934], ["H", "2i", 0.3095, 0.527, 0.0083], ["H", "2i", 0.371, 0.2199, 0.4167], ["H", "2i", 0.4054, 0.3926, 0.9732], ["H", "2i", 0.4135, 0.9472, 0.1524], ["H", "2i", 0.4742, 0.6188, 0.6189], ["Zn", "2i", 0.1204, 0.5969, 0.5947], ["C", "2i", 0.0575, 0.3282, 0.6194], ["C", "2i", 0.1124, 0.406, 0.1712], ["C", "2i", 0.1366, 0.2737, 0.027], ["C", "2i", 0.2024, 0.2484, 0.6947], ["C", "2i", 0.2047, 0.8756, 0.5037], ["C", "2i", 0.2199, 0.1094, 0.7589], ["C", "2i", 0.2893, 0.978, 0.4808], ["C", "2i", 0.2991, 0.4543, 0.9773], ["C", "2i", 0.3256, 0.3198, 0.6913], ["C", "2i", 0.3647, 0.0365, 0.8178], ["C", "2i", 0.426, 0.7108, 0.5839], ["C", "2i", 0.4514, 0.9461, 0.5121], ["C", "2i", 0.4716, 0.2394, 0.7502], ["C", "2i", 0.4806, 0.1925, 0.4369], ["C", "2i", 0.4889, 0.1021, 0.8108], ["O", "2i", 0.007, 0.3473, 0.2471], ["O", "2i", 0.0244, 0.5614, 0.3609], ["O", "2i", 0.0323, 0.2823, 0.5335], ["O", "2i", 0.3143, 0.4498, 0.6361], ["Cl", "2i", 0.0584, 0.0278, 0.7736], ["Cl", "2i", 0.3688, 0.6784, 0.258], ["Cl", "2i", 0.3885, 0.8628, 0.8983]]}}, "values": {"formation_energy_eV_per_atom": -0.303, "energy_above_hull_meV_per_atom": 296, "cohesive_energy_eV_per_atom": 4.91, "band_gap_eV": 2.13, "gap_is_direct": false, "least_direct_gap_eV": 2.14, "density_g_per_cm3": 1.84, "volume_Å3_per_atom": 11.11, "magnetic_order": "none", "covalent_groups_of_non_metals_per_formula_unit": {"C3H7NO": 2, "C10H8N2": 1, "C7HCl3O3": 2}, "dimensions_of_bonding": 1, "is_polar": false, "nearest_neighbours_Å": {"H–C": 1.08, "C–O": 1.25, "N–C": 1.32, "C–C": 1.38, "C–Cl": 1.73, "Zn–O": 1.95}, "neighbours": {"N1": "3 C (1 at 1.32 and 2 at 1.45 Å)", "N2": "2 C at 1.34 Å (118° apart) and 1 Zn at 2.08 Å", "H1, H2, H3, H4, H5, H6, H7, H8, H9, H10, H11 and H12": "1 C at 1.08 to 1.10 Å", "Zn": "4 O at 1.95 to 2.13 Å and 1 N at 2.08 Å", "C1": "2 O at 1.26 Å (124° apart) and 1 C at 1.49 Å", "C2": "1 H at 1.10 Å, 1 O at 1.25 Å and 1 N at 1.32 Å (O–C–N 124°)", "C3 and C8": "3 H at 1.09 Å and 1 N at 1.45 Å", "C4 and C12": "3 C at 1.39 to 1.49 Å", "C5 and C11": "1 H at 1.08 Å, 1 N at 1.34 Å and 1 C at 1.38 Å (N–C–C 122 to 123°)", "C6, C10 and C13": "2 C at 1.38 to 1.42 Å (120 to 123° apart) and 1 Cl at 1.73 Å", "C7, C14 and C15": "1 H at 1.08 Å and 2 C at 1.38 to 1.40 Å (C–C–C 120°)", "C9": "1 O at 1.29 Å and 2 C at 1.42 and 1.43 Å", "O1, O2, O3 and O4": "1 C at 1.25 to 1.29 Å and 1 Zn at 1.95 to 2.13 Å (C–O–Zn 116 to 131°)", "Cl1, Cl2 and Cl3": "1 C at 1.73 Å"}, "lowest_mixture_of_other_formulas": [{"formula": "C", "share_of_atoms": 0.385}, {"formula": "NH4Cl", "space_group": "P-43m", "share_of_atoms": 0.324, "formation_energy_eV_per_atom": -0.706, "structure_is_from": "the Materials Project"}, {"formula": "ZnCl2·3H2O", "space_group": "P-1", "share_of_atoms": 0.135, "formation_energy_eV_per_atom": -1.164, "structure_is_from": "the Materials Project"}, {"formula": "ZnCO3", "space_group": "R-3c", "share_of_atoms": 0.079, "formation_energy_eV_per_atom": -1.623, "structure_is_from": "the Materials Project"}, {"formula": "(H3O)Cl·3H2O", "space_group": "P2_1", "share_of_atoms": 0.063, "formation_energy_eV_per_atom": -1.045, "structure_is_by_analogy": true}, {"formula": "CO2", "space_group": "Pa-3", "share_of_atoms": 0.013, "formation_energy_eV_per_atom": -1.384, "structure_is_from": "the Materials Project"}], "energy_above_that_mixture_meV_per_atom": 296}, "measured": ["Measured at 120 K: a = 8.339 Å, b = 10.520 Å, c = 11.083 Å, α = 71.22°, β = 79.81° and γ = 75.31° (Sengupta et al., CrystEngComm, 2011; COD 7215413). The relaxed volume is 7.2% smaller. In the measured cell, the relaxed fractional coordinates put the farthest atom 0.79 Å from its measured place."], "notes_on_the_results": {"notes": ["DFT reaches this structure both by itself and after a learned potential has taken the relaxation's first steps. No distortion of lower symmetry was looked for, except any that an order of spins or orbitals brings, so the crystal may be unstable against one.", "Its volume ends 7% smaller than in the measured structure from which it began. The calculation leaves out thermal and zero-point expansion.", "The strongest bonds, judged by their lengths, form chains, and the shortest contact between those is H–H at 2.39 Å. Between atoms other than H it is O–Cl at 3.13 Å.", "No moments survive from a start with parallel spins.", "The band gap is indirect, from the zone-boundary point k = (0.5, 0.5, 0) to the zone-boundary point k = (0.5, 0, 0). The least direct gap lies at the zone-boundary point k = (0.5, 0.5, 0). Here k is in the reciprocal axes of the conventional cell."]}, "run_times": {"relaxation_and_ground_state": ["The learned potential PET-MAD, first guess at the structure, which DFT may not use (74 atoms): 1.8 min on 4 vCPUs (AMD EPYC).", "r²SCAN+rVV10 single point, 2 runs (74 atoms, 12 k-points, spin-polarised): 15 to 17 s each on 16 vCPUs (AMD EPYC).", "r²SCAN+rVV10 relaxation, 4 runs (74 atoms): from 11 s (12 k-points, 2 steps) to 70 s (12 k-points, 17 steps) on 16 vCPUs (AMD EPYC), summing to 2.4 min.", "r²SCAN+rVV10 single point with band energies, 3 runs (74 atoms, 12 k-points): from 16 s (bands at 30 k-points) to 44 s (bands at 96 k-points) on 16 vCPUs (AMD EPYC), summing to 85 s.", "Together these used 76 vCPU-minutes."]}}